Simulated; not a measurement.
{"formula": "Nd3BiO4Cl4", "space_group": "Pmm2", "property": "relaxed structure and formation energy", "method": {"name": "r²SCAN", "program": "Our DFT code, and our DFT code for spin–orbit coupling", "known_error": "On compounds of trivalent lanthanides with 4f in the core in our tests, it missed measured volumes by 1.5% and five formation enthalpies by 0.1 eV per atom on average. Its competing phases and elements may have used any of our builds. Put on one zero, their energies agreed within 0.13 meV per atom in nine of ten, but about one magnetic run in fifty ended in another state."}, "notes": ["A learned potential took the relaxation's first steps, and DFT finished it. No distortion of lower symmetry was looked for, except any that an order of spins or orbitals brings, so the crystal may be unstable against one.", "The values with spin–orbit coupling rest on a further run, with no atom moved. All the others leave it out. In our tests on four compounds of Pb, formation energies lay 0.12 eV per atom below measured enthalpies on average without the coupling, and 0.03 below with it.", "The hull is built from a list of measured and predicted phases of these elements, in the same method. Most of those were relaxed by a learned potential and then loosely by DFT, which in a few left the potential's cell as it was.", "A label such as Nd1 counts that element's sites, in the structure's order.", "Our list of phases has no other structure of this formula, so none was compared.", "Nd is calculated as trivalent, with its 4f electrons held in the core, so their moment and levels are left out. Its PAW file is pslibrary's, regenerated with an added f projector that was set by agreement with VASP.", "The gap in r²SCAN is usually too narrow, but the 4f levels that are left out, above all Pr's and Tb's, can really lie inside a wide gap, and make the real one narrower still.", "With spin–orbit coupling a gap in r²SCAN is usually too narrow, so it needn't be nearer the real one than the gap without."], "values": {"formation_energy_eV_per_atom": -2.909, "energy_above_hull_meV_per_atom": 0, "band_gap_eV": 4.25, "gap_is_direct": false, "least_direct_gap_eV": 4.32, "density_g_per_cm3": 6.26, "volume_Å3_per_atom": 18.72, "magnetic_order_without_4f_moments": "none", "formation_energy_with_spin_orbit_eV_per_atom": -2.873, "band_gap_with_spin_orbit_eV": 3.65, "least_direct_gap_with_spin_orbit_eV": 3.77, "dimensions_of_bonding": 3, "is_polar": true, "nearest_neighbours_Å": {"Bi–O": 2.23, "Nd–O": 2.34, "Nd–Cl": 3.07}, "neighbours": {"Nd1 and Nd2": "4 O at 2.34 to 2.40 Å and 5 Cl at 3.07 to 3.28 Å [more Cl from 3.74 Å]", "Bi": "4 O (2 at 2.23 and 2 at 2.28 Å) and 4 Cl at 3.31 Å [1 more Cl at 3.43 Å]", "O1": "4 Nd (2 at 2.34 and 2 at 2.36 Å)", "O2": "2 Bi at 2.28 Å and 2 Nd at 2.38 Å", "O3": "1 Bi at 2.23 Å and 3 Nd (2 at 2.36 and 1 at 2.40 Å)", "Cl1": "5 Nd (4 at 3.07 and 1 at 3.28 Å)", "Cl2": "4 Nd at 3.10 Å", "Cl3": "3 Nd (2 at 3.07 and 1 at 3.13 Å) and 2 Bi at 3.31 Å"}, "shortest_distances_of_other_pairs_Å": {"Nd–Bi": 3.69, "Nd–Nd": 3.77}, "lowest_mixture_of_other_formulas": [{"formula": "NdOCl", "space_group": "P4/nmm", "share_of_atoms": 0.5, "formation_energy_eV_per_atom": -3.391, "structure_is_from": "the Materials Project"}, {"formula": "NdBiO2Cl2", "space_group": "P4mm", "share_of_atoms": 0.5, "formation_energy_eV_per_atom": -2.41, "structure_is_from": "OQMD"}], "energy_above_that_mixture_meV_per_atom": -9}, "structure": {"cell": {"a": 4.001, "b": 8.002, "c": 7.017}, "sites": [["Nd", "1a", 0, 0, 0], ["Nd", "2h", 0.5, 0.2477, 0.3569], ["Bi", "1b", 0, 0.5, 0.022], ["O", "1c", 0.5, 0, 0.1794], ["O", "1d", 0.5, 0.5, 0.1768], ["O", "2g", 0, 0.2565, 0.1778], ["Cl", "1a", 0, 0, 0.5328], ["Cl", "1b", 0, 0.5, 0.533], ["Cl", "2h", 0.5, 0.2335, 0.8022]], "relaxed_in": "r²SCAN", "before_relaxation": {"source": "a calculated one, made by putting other elements into a structure from the Materials Project or the Crystallography Open Database and relaxing it with the learned potential PET-OMat", "space_group": "Pmm2", "cell": {"a": 4.017, "b": 8.055, "c": 7.064}, "sites": [["Nd", "1a", 0, 0, 0], ["Nd", "2h", 0.5, 0.2469, 0.354], ["Bi", "1b", 0, 0.5, 0.0188], ["O", "1c", 0.5, 0, 0.1778], ["O", "1d", 0.5, 0.5, 0.1765], ["O", "2g", 0, 0.2543, 0.1764], ["Cl", "1a", 0, 0, 0.5304], ["Cl", "1b", 0, 0.5, 0.5311], ["Cl", "2h", 0.5, 0.2334, 0.7994]]}}, "notes_on_the_results": {"notes": ["Through its 4 O and 5 Cl, Nd1 shares faces with 2 Nd and 2 Bi, edges with 8 Nd, and corners with 4 Bi. Through its 4 O and 5 Cl, Nd2 shares faces with 4 Nd, edges with 4 Nd and 2 Bi, and corners with 4 Nd and 2 Bi. Through its 4 O and 4 Cl, Bi shares faces with 2 Nd and 2 Bi, edges with 4 Nd, and corners with 8 Nd.", "The formation energy is relative to double hcp Nd, rhombohedral Bi, O₂ molecules and Cl₂ molecules.", "The relaxed crystal is itself among the listed phases, one from our own calculations.", "Formation energies here have false steps from one lanthanide to the next. In our tests against measurement, and relative to La₂O₃, the sesquioxides in plain r²SCAN are bound too weakly by 0.4 eV for each Pr, 0.25 for Nd and 0.1 for Sm, and too strongly for Tb to Tm. The steps are smaller in alloys. The energy above the hull mostly cancels these steps. These calculations overstate the lanthanides' contraction. In our r²SCAN tests against measured cells, insulators' volumes were typically 2% too large with Pr or Nd and 1 to 2% too small with Dy to Tm, against 0.5% too large with Y, La or Lu.", "No moments survive from a start with parallel spins.", "The band gap is indirect, from the zone-boundary point k = (0, 0, 0.5) to the zone-boundary point k = (0, 0.5, 0.5). The least direct gap lies at the zone-boundary point k = (0, 0.5, 0.5). Here k is in the reciprocal axes of the conventional cell.", "The earlier builds can't add it with PAW files that hold 4f electrons in the core. The two runs' gaps are 3.67 eV with the coupling and 4.26 eV without it, and the gap that is given adds that change to the ground state's own."]}, "run_times": {"relaxation_and_ground_state": ["Our DFT code, r²SCAN single point, 2 runs (12 atoms): 11 s (168 k-points) and 26 s (54 k-points, spin-polarised) on 4 vCPUs.", "Our DFT code, r²SCAN relaxation (12 atoms, 54 k-points, 6 steps): 27 s on 4 vCPUs (Intel Xeon Platinum 8488C).", "Our DFT code, r²SCAN single point with band energies (12 atoms, 54 k-points, bands at 91 k-points): 10 s on 16 vCPUs (Intel Xeon).", "Our DFT code, r²SCAN single point with band energies (12 atoms, 54 k-points, bands at 36 k-points): 23 s on 4 vCPUs (Intel Xeon).", "Our DFT code, r²SCAN single point with band energies (12 atoms, 45 k-points, bands at 13 k-points): 19 s on 4 vCPUs (Intel Xeon).", "Our DFT code, r²SCAN+SOC single point with band energies (12 atoms, 45 k-points, bands at 13 k-points, with a search for the band edges over many further k-points): 4.9 min on 4 vCPUs (Intel Xeon).", "Together these used 29 vCPU-minutes."]}}